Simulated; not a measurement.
{"formula": "SrWN3", "space_group": "P1", "property": "lattice thermal conductivity", "of": {"temperature_K": 600}, "method": {"name": "the phonons' Boltzmann equation with three-phonon, four-phonon and isotope scattering, and wave-like tunnelling between branches, on forces from r²SCAN", "program": "Our DFT code, phono3py 4.13 and FourPhonon 1.3, with our own scripts for the force constants", "known_error": "In our test of r²SCAN near 300 K on 44 crystals that are bonded in three dimensions, it lay typically 13% above single crystals' measured values and 50% above polycrystals', and one in ten was off by a factor of 2."}, "notes": ["The crystal is taken as perfectly ordered, and any mixing of its elements on one kind of site, as in a solid solution, would usually lower the conductivity, and greatly if their masses differ widely.", "The conductivity is a mean over directions, for the perfect lattice as it is at 0 K, whether or not that survives to this temperature.", "The force constants were fitted to the forces in 296 randomly displaced supercells, with Born charges found by perturbation theory in our DFT code with r²SCAN.", "The strongest bonds set the cubic forces' share, which says little of a loosely held atom.", "The carriers' medians are weighted by the heat that each mode carries, and that of the free path needn't be the product of the other two. These medians follow whichever modes still carry the heat, so more scattering can raise them.", "The carriers' speed along a direction is only its part that way, and the figures that name no direction are of the mean.", "Branches are counted from the lowest at each wavevector.", "The phonons' mesh has 945 wavevectors, and a listed mode's share of the heat is that of all its equivalent wavevectors together. The modes nearest Γ also stand for the longer waves that the mesh misses, so their shares, and those of the lowest frequencies, depend on the mesh.", "Tunnelling between branches is in the conductivity, and is left out of the shares of the heat and of the medians.", "An element's sites are numbered in the order in which the structure lists them.", "Wavevectors q are in the reciprocal axes of the conventional cell.", "The values leave out spin–orbit coupling.", "The remaining notes are on the crystal's structure and ground state.", "The gap in r²SCAN is typically 20 to 30% too narrow, by our tests."], "structure": {"cell": {"a": 3.666, "b": 6.343, "c": 6.63, "alpha": 110.07, "beta": 96.37, "gamma": 91.06}, "sites": [["Sr", "1a", 0, 0, 0], ["Sr", "1a", 0.063, 0.531, 0.4702], ["W", "1a", 0.4754, 0.5088, 0.9824], ["W", "1a", 0.5509, 0.0313, 0.477], ["N", "1a", 0.068, 0.101, 0.4238], ["N", "1a", 0.5142, 0.3341, 0.1436], ["N", "1a", 0.5217, 0.8064, 0.1672], ["N", "1a", 0.5648, 0.8615, 0.6422], ["N", "1a", 0.6461, 0.3712, 0.6832], ["N", "1a", 0.9494, 0.4867, 0.8472]], "relaxed_in": "r²SCAN", "starting_structure": "a calculated one from the Materials Project"}, "values": {"conductivity_W_per_m_K": 3.4, "conductivity_by_axis_W_per_m_K": {"a": 4.5, "b": 2.6, "c": 2.5}, "principal_conductivities_W_per_m_K": [2.2, 3.3, 4.6], "isotopically_pure_conductivity_W_per_m_K": 3.4, "conductivity_in_100_nm_grains_W_per_m_K": 2.7, "conductivity_by_axis_within_one_100_nm_grain_W_per_m_K": {"a": 3.7, "b": 2.1, "c": 2.0}, "frequency_below_which_heat_is_carried_in_100_nm_grains_cm-1": {"50%": 76, "90%": 170}, "percent_of_heat_by_the_lowest_three_branches_in_100_nm_grains": 63, "lattice_thermal_diffusivity_mm2_per_s": 1.3, "isochoric_heat_capacity_MJ_per_m3_K": 2.62, "heat_carriers": {"median_free_path_nm": 14, "median_speed_km_per_s": 2.6, "median_lifetime_ps": 5.0, "percent_of_heat_capacity_that_carries_half_the_heat": 1.2}, "heat_carriers_along_the_best_direction": {"median_speed_km_per_s": 2.0, "median_lifetime_ps": 4.0, "percent_of_heat_capacity_that_carries_half_the_heat": 1.2}, "heat_carriers_along_the_worst_direction": {"median_speed_km_per_s": 1.9, "median_lifetime_ps": 6.2, "percent_of_heat_capacity_that_carries_half_the_heat": 0.51}, "frequency_below_which_heat_is_carried_cm-1": {"50%": 64, "90%": 155}, "percent_of_heat_by_frequency_cm-1": {"0 to 50": 38, "50 to 100": 34, "100 to 150": 18, "150 to 200": 4, "200 to 250": 0, "250 to 300": 0, "300 to 350": 0, "350 to 400": 1, "over 400": 4}, "percent_of_heat_by_branch": {"1": 21, "2": 25, "3": 24, "4": 5, "5": 3, "6": 3, "7 to 30": 18}, "modes_that_carry_the_most_heat": [{"branch": 3, "at": "q = (1/15, 0, 0)", "equivalent_wavevectors": 2, "frequency_cm-1": 37, "speed_km_per_s": 5.9, "lifetime_ps": 31, "percent_of_heat": 3.7}, {"branch": 3, "at": "q = (0, 1/9, 0)", "equivalent_wavevectors": 2, "frequency_cm-1": 34, "speed_km_per_s": 5.6, "lifetime_ps": 20, "percent_of_heat": 2.1}, {"branch": 3, "at": "q = (0, 1/9, −1/7)", "equivalent_wavevectors": 2, "frequency_cm-1": 35, "speed_km_per_s": 4.3, "lifetime_ps": 22, "percent_of_heat": 1.7}, {"branch": 3, "at": "q = (0, 0, 1/7)", "equivalent_wavevectors": 2, "frequency_cm-1": 44, "speed_km_per_s": 5.7, "lifetime_ps": 13, "percent_of_heat": 1.7}, {"branch": 1, "at": "q = (0, 1/9, 0)", "equivalent_wavevectors": 2, "frequency_cm-1": 15, "speed_km_per_s": 3.0, "lifetime_ps": 50, "percent_of_heat": 1.6}, {"branch": 2, "at": "q = (1/15, 0, 0)", "equivalent_wavevectors": 2, "frequency_cm-1": 21, "speed_km_per_s": 3.1, "lifetime_ps": 38, "percent_of_heat": 1.3}, {"branch": 2, "at": "q = (0, 0, 1/7)", "equivalent_wavevectors": 2, "frequency_cm-1": 24, "speed_km_per_s": 3.1, "lifetime_ps": 29, "percent_of_heat": 1.2}, {"branch": 3, "at": "q = (1/15, 0, −1/7)", "equivalent_wavevectors": 2, "frequency_cm-1": 47, "speed_km_per_s": 4.8, "lifetime_ps": 12, "percent_of_heat": 1.0}], "heat_capacity_weighted_anharmonic_linewidth_percent_of_frequency": 3.1, "cubic_forces_at_classical_thermal_displacements_percent_of_harmonic": 20, "four_phonon_percent_of_heat_carrying_phonons_scattering": 13, "tunnelling_percent_of_conductivity": 9}, "ground_state": {"method": "r²SCAN", "program": "our DFT code", "energy_above_hull_meV_per_atom": 51, "magnetic_order": "none"}, "notes_on_the_results": {"notes": ["The direction of the lowest principal value lies 33° from c.", "The conductivity would be 16% higher without four-phonon scattering, and 2% lower in the relaxation-time approximation.", "Our own correction for the longest sound waves, which phono3py's mesh samples poorly, gives 11% of the conductivity.", "The grains' walls are taken to scatter every phonon. The conductivity in grains includes 0.31 W/(m K) of tunnelling, which was calculated again with the walls' scattering added to the modes' widths. The values by axis within one grain include tunnelling.", "Tunnelling isn't calculated again for the mean values without four-phonon scattering and with one isotope of each element, but is held at 0.30 W/(m K).", "By the fitted force constants, the lowest optical mode at Γ is 78 cm⁻¹, with 59% of its kinetic energy on Sr (37% on Sr1 and 21% on Sr2), 24% on W (21% on W2) and 17% on N; and the lowest mode of the waves that double the cell, at q = (0, 0, 1/2), is 46 cm⁻¹, with 50% of its kinetic energy on W (27% on W2 and 23% on W1), 36% on Sr (30% on Sr1) and 14% on N. A mode can be low because its atoms are heavy, so these shares needn't show which atom is held most loosely.", "A separate calculation of its harmonic spectrum, by frozen waves, found no imaginary mode at its own wavevectors.", "The remaining notes are on the crystal's structure and ground state.", "An estimate puts this formula's other structure higher. It rests on a stored DFT result in VASP's r²SCAN+rVV10, shifted by a fit to the scale of our DFT code's r²SCAN. Only the shift depends on a structure that a learned potential relaxed."]}, "run_times": {"this_property": ["Drawing of randomly displaced supercells: 4 s on 4 vCPUs (AMD EPYC).", "Our DFT code, r²SCAN single point, 154 runs: from 6 s (50 atoms, 10 k-points) to 22 s (50 atoms, 32 k-points) on 16 vCPUs (AMD EPYC), summing to 27 min.", "Our DFT code, r²SCAN single point, 146 runs: from 18 s (30 atoms, 15 k-points) to 43 s (40 atoms, 12 k-points) on 4 vCPUs, summing to 71 min.", "Our DFT code, r²SCAN DFPT permittivity and Born charges with their ground state (10 atoms, 112 k-points, further k-points of its own for the field's response): 26 s on 16 vCPUs (AMD EPYC).", "phono3py and FourPhonon, phonon Boltzmann transport with three-phonon scattering and randomly sampled four-phonon processes, after a fit of force constants to given forces (10 atoms, 945 three-phonon q-points): 14 min on 16 vCPUs (AMD EPYC).", "Together these used 16 vCPU-hours."]}}